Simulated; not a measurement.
{"formula": "ZrB2", "space_group": "P6/mmm", "property": "surface energy and work function", "of": {"face": "(1 0 -1 0)", "termination": "half a plane of Zr, with B at 0.91 Å beneath it as cut"}, "method": {"name": "r²SCAN on a slab", "program": "dft", "known_error": "In our r²SCAN tests, work functions were 0.2 eV too low on average and up to 0.7 (37 faces of 16 crystals), and five elements' mean surface energies within 21% of measurement; compounds' are untested."}, "notes": ["The surface stress is rough: in our test on one face of a metal, it went from 0.8 to 1.9 N/m with the mesh and the thickness.", "The cut leaves half of one plane on each side, and a face that ends in a whole plane can have very different values.", "The slab is bare and stoichiometric. A learned potential (PET-OMat) chose its cut and starting positions, from which r²SCAN relaxed it. A reconstruction may have been missed, and no other thickness was tried."], "values": {"surface_energy_J_per_m2": 3.81, "work_function_eV": 3.13, "tensile_surface_stress_averaged_over_directions_N_per_m": 1.9, "outer_atoms_move_out_from_slab_middle_A": {"Zr": -0.08}}, "measured": ["Measured on ZrB2 (P6/mmm): work function 3.74 eV (298 K).", "Measured on ZrB2 (P6/mmm): work function 3.69 eV (extrapolated to 0 K from linear high-temperature dependence)."], "structure": {"cell": {"a": 3.168, "c": 3.551}, "sites": [["Zr", "1a", 0, 0, 0], ["B", "2d", "1/3", "2/3", 0.5]], "relaxed_in": "r²SCAN", "starting_structure": "a measured one from the Crystallography Open Database", "slab": {"atoms": 36, "thickness_A": 16.5, "surface_cell": {"a": 3.17, "b": 7.1, "gamma": 90.0}}}, "ground_state": {"method": "r²SCAN", "program": "dft", "energy_above_hull_meV_per_atom": 0, "magnetic_order": "none"}, "notes_on_the_results": {"notes": ["The cut breaks 53.3 Zr–B (2.55 Å), 26.7 Zr–Zr (3.17 to 3.55 Å) and 8.9 B–B (1.83 Å) bonds per nm², for the two new faces together."]}, "run_times": {"this_property": ["The learned potential PET-OMat, screening and relaxations of candidate slabs, 3 runs (at most 112 atoms): from 21 s (1 face) to 63 s (12 faces) on 16 vCPUs (AMD EPYC), summing to 1.8 min.", "r²SCAN relaxation in a fixed cell, 2 runs (cell with vacuum, 6 steps): 2.1 min (21 atoms, 144 k-points) and 2.6 min (36 atoms, 72 k-points) on 16 vCPUs (Intel Xeon).", "r²SCAN relaxation in a fixed cell (12 atoms, 144 k-points, cell with vacuum, 4 steps): 18 s on 4 vCPUs (AMD EPYC).", "r²SCAN single point, 2 runs (cell with vacuum): 29 s (21 atoms, 324 k-points) and 45 s (36 atoms, 144 k-points) on 16 vCPUs (Intel Xeon).", "r²SCAN single point, 4 runs: from 4 s (3 atoms, 6,156 k-points) to 70 s (3 atoms, 9,720 k-points) on 4 vCPUs, summing to 2.1 min.", "Together these used 2.2 vCPU-hours.", "These runs were for 3 cuts of its faces together."]}}